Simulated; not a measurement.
{"formula": "LaGaSi2", "space_group": "P-3m1", "property": "electric field gradients and quadrupole couplings", "method": {"name": "r²SCAN", "program": "dft", "known_error": "In our tests on 74 crystals, 83 quadrupole couplings of various elements lay typically 10% from the measured ones, and within 25% four times in five, though small ones can be far off."}, "notes": ["The gradients are for atoms at rest. Vzz is the tensor's principal value of largest size. A coupling is the size of eQVzz/h, for the isotope's tabulated quadrupole moment Q (Stone, IAEA, INDC(NDS)-0833, 2021). A site's number counts its element's sites in the structure's order."], "caution": "Some of these results are doubtful; see the notes after them.", "values": {"sites": {"La": {"Vzz_1e21_V_per_m2": 0.1, "asymmetry": 0.0, "isotope": "139La", "quadrupole_coupling_size_MHz": 0.484, "highest_NQR_line_MHz": 0.104}, "Ga": {"Vzz_1e21_V_per_m2": 1.14, "asymmetry": 0.0, "Vzz_axis": "along c (towards a neighbouring Si)", "isotope": "69Ga", "quadrupole_coupling_size_MHz": 4.7, "highest_NQR_line_MHz": 2.35}, "Si1": {"Vzz_1e21_V_per_m2": -3.55, "asymmetry": 0.0}, "Si2": {"Vzz_1e21_V_per_m2": -1.14, "asymmetry": 0.0}}}, "structure": {"cell": {"a": 4.187, "c": 11.405}, "sites": [["La", "2c", 0, 0, 0.1854], ["Ga", "2d", "1/3", "2/3", 0.4114], ["Si", "2d", "1/3", "2/3", 0.0062], ["Si", "2d", "1/3", "2/3", 0.6365]], "relaxed_in": "r²SCAN", "starting_structure": "a calculated one from the Alexandria database"}, "ground_state": {"method": "r²SCAN", "program": "dft", "energy_above_hull_meV_per_atom": 94, "magnetic_order": "none"}, "notes_on_the_results": {"notes": ["By Löwdin's projections, Ga's p orbital along the axis of Vzz holds 0.66 electrons, and the two across it 0.66 each on average. These counts move charge from anions to cations, so they compare only between sites with like neighbours, and to about 0.03 electron. In our tests an imbalance of under 0.2 electron followed the gradient poorly.", "At La, Si1 and Si2, a coarser mesh of k-points may change the gradient by up to a quarter, or by 0.04 × 10²¹ V/m² where it is small."]}, "run_times": {"this_property": ["r²SCAN single point with electric field gradients (8 atoms, 3,087 k-points): 10 s on 16 vCPUs (AMD EPYC).", "r²SCAN single point with electric field gradients (8 atoms, 1,125 k-points): 18 s on 4 vCPUs (AMD EPYC).", "r²SCAN single point (8 atoms, 576 k-points): 24 s on 4 vCPUs (AMD EPYC).", "Together these used 5.5 vCPU-minutes."]}}